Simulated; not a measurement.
{"formula": "(H3O)LiSO4", "space_group": "Pna2_1", "property": "point defect", "of": {"defect": "Cl on O's site", "site": ["O", "4a", 0.0133, 0.2995, 0.4678]}, "method": {"name": "r²SCAN supercell at one k-point, searched from several starting structures in PBEsol, corrected for its size, and set against HSE06's band edges", "program": "VASP 6.6.1, with our DFT code for the band edges and the permittivity, and pydefect 0.10.1 for the correction"}, "notes": ["Only the nearest neighbours are listed, so longer bonds may be left out.", "The remaining notes are on the crystal's structure and ground state.", "The gap in r²SCAN is typically 20 to 30% too narrow, by our tests."], "caution": "Some of these results are doubtful; see the notes after them.", "structure": {"cell": {"a": 8.425, "b": 8.345, "c": 5.622}, "sites": [["Li", "4a", 0.1989, 0.0825, 0], ["H", "4a", 0.01, 0.1793, 0.4846], ["H", "4a", 0.0926, 0.6471, 0.923], ["H", "4a", 0.1003, 0.3388, 0.3594], ["S", "4a", 0.1891, 0.9361, 0.5024], ["O", "4a", 0.0133, 0.2995, 0.4678], ["O", "4a", 0.0221, 0.9887, 0.5301], ["O", "4a", 0.1984, 0.7753, 0.4032], ["O", "4a", 0.2319, 0.554, 0.8396], ["O", "4a", 0.2322, 0.4427, 0.2392]], "relaxed_in": "r²SCAN", "starting_structure": "a calculated one from the Materials Cloud three-dimensional crystals database, as copied in the data set Massive Atomic Diversity"}, "values": {"stable_charges": null, "transition_levels": null, "formation_energy_with_fermi_level_at_valence_band_top_eV": null, "formation_energy_with_fermi_level_in_mid_gap_eV": null}, "ground_state": {"method": "r²SCAN", "program": "our DFT code", "energy_above_hull_meV_per_atom": 10, "magnetic_order": "none"}, "notes_on_the_results": {"notes": ["Charges from +1 to −1 were calculated, in a supercell of 80 atoms whose images lie 10.1 Å apart. There, at one mean-value k-point, away from Γ, VASP relaxed twelve defect structures with PBEsol, and then, with r²SCAN, the best at each charge that the defect held. A relaxation stops, often at its first step in the second functional, once it is predicted to gain under 4 meV more in the first or 8 meV in the second, and that gain is counted. One that runs out of steps may have up to 50 meV left. The size correction (after Kumagai and Oba) uses a static permittivity of 5.0 to 6.6 by axis. Of three sites it is on the one that is lowest at a charge of +1, by 0.22 and 0.25 eV in PBEsol. Its other charges were started only there, and on another site its levels may differ. Of the five sites that O has, only three were calculated.", "The band edges are HSE06's, by our DFT code, 7.7 eV apart. Aligned by the mean electrostatic potential, HSE06's valence-band top lies 0.85 eV below r²SCAN's, and its conduction-band bottom 0.37 eV above r²SCAN's, whose gap is 6.46 eV with the supercell's settings. Unless it is said below, a deep level stays put while those edges move, so its depth changes by that edge's shift.", "The defect's levels aren't settled, since at a charge of −1 a run didn't finish or didn't settle.", "The study goes on without counting those runs of the defect, so none of the numbers below is settled. As the Fermi level rises through the gap, the defect's charge goes from +1 to −1. (+1/−1) lies 3.92 eV above the valence-band top and 3.78 eV below the conduction-band bottom. It takes more than one electron at once (negative U), and there the charge 0 lies 0.20 eV higher with its electron self-trapped (and its self-interaction taken out). A missing state could only deepen the donor level.", "At a charge of +1, it has 3 H at 1.76 to 1.84 Å, where O had 3 H at 1.01 Å, and lies 0.3 Å off the site, and 3 H atoms have moved 0.6 to 0.8 Å away from the defect's site. At a charge of −1, it has 1 H at 1.31 Å, where O had 3 H at 1.01 Å (of which 2 H are now 2.79 to 3.27 Å away), and lies 0.9 Å off the site, and one H atom has moved 2.9 Å away from the defect's site.", "Formation energy, not settled: 2.49 eV with the Fermi level in mid-gap (−1.35 eV at the valence-band top and −1.21 eV at the conduction-band bottom), under the conditions of growth that favour the defect most, with chemical potentials, counted from the elements at 0 K, of −1.20 eV for Cl and −1.78 eV for O, in equilibrium with Cl₂ gas at 1000 K and 1 bar, H₂ gas at 1000 K and 1 bar, solid (H₅O₂)₂(SO₄) from the Materials Project and solid (H₃O)HSO₄ from the Materials Project. Where the energy is below zero, the defect would form until it had moved the Fermi level. These energies put the crystal 10 meV per atom above its competing phases of other formulas, which is within the functional's error, so it is taken as level with them, which narrows the chemical potentials' range or fixes them.", "At a charge of 0 the defect can capture a hole from the valence-band top, which frees 4.11 eV. Its luminescence isn't settled, since its levels aren't, so these numbers are only for information. The atoms then move, by 6.3 amu^½ Å in mass-weighted distance, and give 3.77 eV to phonons, so the emission peaks at 0.34 eV. Of that relaxation, 0.58 eV is the correction for the cell's size, mostly for the ions' polarisation beyond it. The motion and its forces are only those within the cell. By the forces that set off that motion, the phonons' mean energy is 82 meV, and so the Huang–Rhys factor is 46. That makes the band 1.31 eV wide at half its height in the cold, and 1.37 eV at 300 K. The two states' parabolas cross 0.01 eV up, which is the classical barrier to capture without light. Any error in HSE06's gap passes into these energies. This capture is at the level (+1/0), 4.11 eV above the valence-band top and 3.58 eV below the conduction-band bottom. That isn't among the levels above, since the state at a charge of 0 misses being stable by 0.20 eV where it comes nearest. In that state the electron traps itself. 31% of its orbital is on one O, with 28% on one S and 31% in all on two more O nearby. The first O's bond to H, of 1.05 Å, shortens by 0.06 Å, its bond to S, of 1.55 Å, lengthens by 0.31 Å, and its bond to Li, of 1.97 Å, shortens by 0.08 Å. The O moves 0.55 Å out of the plane of those three. Another bond of 1.59 Å, between one H and one O, shortens by 0.38 Å.", "At a charge of −1 at least one starting structure didn't settle, or rearranged the whole cell, and is left out."], "on_the_method": {"known_error": "Twenty donors' levels were 0.15 eV from measured ones on average, but the seven deeper than 0.1 eV were 0.4 off and the worst 1.4; formation energies were 0.5 eV off for Schottky and Frenkel pairs, nearly all in halides, and a like calculation of neutral oxygen vacancies was 0.8 eV off."}}, "run_times": {"this_property": ["Our DFT code, r²SCAN single point, 2 runs (40 atoms): 11 s (24 k-points) and 45 s (120 k-points) on 4 vCPUs (Intel Xeon 6975P-C).", "Our DFT code, HSE06 single point (40 atoms, 16 k-points): 60 s on 16 vCPUs (AMD EPYC).", "Our DFT code, r²SCAN single point with band energies (40 atoms, 54 k-points, bands at 4 k-points): 14 s on 16 vCPUs (AMD EPYC).", "Our DFT code, r²SCAN DFPT Γ-point phonons, permittivity and Born charges with their ground state (40 atoms, 24 k-points, further k-points of its own for the field's response): 3.0 min on 4 vCPUs (AMD EPYC 9R45).", "pydefect, finite-size charge corrections, 18 runs: 2 to 3 s each on 4 vCPUs, summing to 42 s.", "Its runs, timed or not, include those on the perfect crystal, and any on an element, but not those behind its hull of competing phases."]}}